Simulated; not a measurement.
{"formula": "InCrCl2F", "space_group": "P4/mmm", "property": "band gap", "method": {"name": "HSE06, without phonons or spin–orbit coupling", "program": "dft", "known_error": "In our tests on 44 magnetic insulators of 3d metals, HSE06 missed the measured gap, mostly an edge of absorption, by 0.7 eV on average, and was usually too wide."}, "notes": ["Whether the gap is direct is judged in the zone of the magnetic cell, which is twice as large as the crystal's primitive cell and folds its bands.", "HSE06 can hold up moments and open a false gap in a compound that is really a metal, as many with one d electron or a mixed valence are.", "HSE06 with spin–orbit coupling isn't set up here for magnets.", "Spin–orbit coupling, which is left out, may change this gap.", "The remaining notes are on the crystal's structure and ground state.", "r²SCAN+U can choose the wrong magnetic order, or give one to a crystal that really has none."], "values": {"band_gap_eV": 1.37, "gap_type": "indirect", "least_direct_gap_eV": 2.28, "band_gap_with_spin_orbit_eV": null, "sizes_of_the_largest_moments_within_atomic_spheres_μB": {"Cr": 3.09}}, "structure": {"cell": {"a": 5.218, "c": 3.917}, "sites": [["In", "1a", 0, 0, 0], ["Cr", "1d", 0.5, 0.5, 0.5], ["Cl", "2e", 0, 0.5, 0.5], ["F", "1c", 0.5, 0.5, 0]], "relaxed_in": "r²SCAN+U (U = 1 eV on Cr)", "starting_structure": "a calculated one from the Alexandria database"}, "ground_state": {"method": "r²SCAN+U", "program": "dft", "energy_above_hull_meV_per_atom": 23, "band_gap_eV": 0.13, "magnetic_order": "antiferromagnetic"}, "run_times": {"this_property": ["HSE06 single point (10 atoms, 32 k-points, spin-polarised): 8 s on 16 vCPUs (AMD EPYC).", "HSE06 single point with band energies (10 atoms, 32 k-points, bands at 3 k-points, spin-polarised): 10 s on 16 vCPUs (AMD EPYC).", "Together these used 4.8 vCPU-minutes."]}}